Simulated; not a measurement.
{"formula": "Ba2PdAg3", "space_group": "Fmmm", "property": "electric field gradients and quadrupole couplings", "method": {"name": "r²SCAN", "program": "our DFT code", "known_error": "In our tests on 74 crystals, 83 quadrupole couplings of various elements lay typically 10% from the measured ones, and within 25% four times in five, though small ones can be far off."}, "notes": ["The gradients are for atoms at rest. Vzz is the tensor's principal value of largest size. A coupling is the size of eQVzz/h, for the isotope's tabulated quadrupole moment Q (Stone, IAEA, INDC(NDS)-0833, 2021). A site's number counts its element's sites in the structure's order.", "The gradient at Pd is what is left of large parts that cancel. In our repeats of gradients over 0.3 × 10²¹ V/m² that passed our other checks, our DFT code's and VASP's sizes differed by over a quarter at 3 of 36 sites of Pd and 12 of 55 of Pt."], "caution": "Some of these results are doubtful; see the notes after them.", "values": {"sites": {"Ba1": {"Vzz_1e21_V_per_m2": 2.33, "asymmetry": 0.93, "Vzz_axis": "along c", "isotope": "137Ba", "quadrupole_coupling_size_MHz": 13.3, "highest_NQR_line_MHz": 7.56}, "Ba2": {"Vzz_1e21_V_per_m2": 2.66, "asymmetry": 0.86, "Vzz_axis": "along b", "isotope": "137Ba", "quadrupole_coupling_size_MHz": 15.2, "highest_NQR_line_MHz": 8.48}, "Pd": {"Vzz_1e21_V_per_m2": 6.44, "asymmetry": 0.12, "isotope": "105Pd", "quadrupole_coupling_size_MHz": 103, "highest_NQR_line_MHz": 30.7}, "Ag1": {"Vzz_1e21_V_per_m2": 9.97, "asymmetry": 0.35}, "Ag2": {"Vzz_1e21_V_per_m2": 10.3, "asymmetry": 0.33}}}, "structure": {"cell": {"a": 8.77, "b": 9.558, "c": 16.444}, "sites": [["Ba", "8f", 0.25, 0.25, 0.25], ["Ba", "8g", 0.2454, 0, 0], ["Pd", "8i", 0, 0, 0.1649], ["Ag", "8i", 0, 0, 0.331], ["Ag", "16m", 0, 0.2491, 0.0842]], "relaxed_in": "r²SCAN", "starting_structure": "a calculated one from the Alexandria database"}, "ground_state": {"method": "r²SCAN", "program": "our DFT code", "energy_above_hull_meV_per_atom": 24, "magnetic_order": "none"}, "notes_on_the_results": {"notes": ["At Ba1, a coarser mesh of k-points changes the gradient by 7%.", "At Ba2, a coarser mesh of k-points changes the gradient by 6%.", "At Pd, Ag1 and Ag2, a coarser mesh of k-points may change the gradient by up to a quarter, or by 0.04 × 10²¹ V/m² where it is small.", "Where the asymmetry is near 1, Vzz's sign and axis say little."]}, "run_times": {"this_property": ["Our DFT code, r²SCAN single point with electric field gradients, 2 runs (12 atoms): 13 s (256 k-points) and 24 s (576 k-points) on 16 vCPUs (AMD EPYC)."]}}